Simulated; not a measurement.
{"formula": "BaInAsO", "space_group": "Pmc2_1", "property": "orbital make-up of the electronic states", "method": {"name": "r²SCAN+rVV10, with Löwdin's projections of the states", "program": "our DFT code", "known_error": "In our tests on 61 crystals, our DFT code and VASP agreed within 0.05 eV on a centre and 1 point on a share nine times in ten, but another choice of orbitals often changes a share by 10 to 60% of itself, and typically moves a centre by 0.1 eV, or by 0.3 for an early metal's d and 0.7 for a metal's p."}, "notes": ["Our DFT code projects the states on free atoms' orbitals, made orthogonal by Löwdin's method, and our own script averages over energy, so counts and shares are approximate.", "A shell's centre is the mean energy of the middle 80% of its filled states, over all its element's atoms, and its marks are the means around their 10% and 90% points. Its count includes its share of the bonds, so a formally empty shell has one too.", "What a shell has below the lowest energy that is counted, as in the 2s bands of N, O and F, is left out, so its count can be short.", "Energies are from the valence-band top, and states are counted down to −12 eV, or −17 for Ba 5p, In 5s and As 4s. A shell may have gaps between its marks, so its centre is a mean and needn't be a level. Weight in a distant band can pull a mark far out, and the centre too.", "The shares of the highest filled and the lowest empty state are means over any states that are degenerate with them. Those within 0.3 eV can differ, since a flatter band nearby can outweigh that state.", "The rest of the states lies in shells that aren't named, such as most elements' outer s, or in no orbital, as between the atoms. Most metals' empty p shells aren't projected on, so their neighbours' counts and shares take in part of that weight.", "The empty d shell of Ba is projected on for the shares, and not for the counts.", "The d shell of Ba is wide enough to take in part of the neighbours' states, so its weight in the filled states can be too high.", "These states are calculated without spin–orbit coupling, which would split Ba 5p and In 5p.", "The remaining notes are on the crystal's structure and ground state.", "The gap of an oxide of Zn, Cd, In or tetravalent Sn in r²SCAN+rVV10 is often half the real one."], "structure": {"cell": {"a": 4.425, "b": 7.638, "c": 6.574}, "sites": [["Ba", "2a", 0, 0.237, 0], ["In", "2b", 0.5, 0.3653, 0.4239], ["As", "2a", 0, 0.1992, 0.5032], ["O", "2b", 0.5, 0.3933, 0.0884]], "relaxed_in": "r²SCAN+rVV10", "starting_structure": "a calculated one from the Open Quantum Materials Database"}, "values": {"filled_shells": {"Ba 5p": {"electrons_per_atom": 5.9, "centre_eV": -12.8, "lower_mark_eV": -13.1, "upper_mark_eV": -11.9}, "In 5s": {"electrons_per_atom": 0.9, "centre_eV": -6.03, "lower_mark_eV": -10.2, "upper_mark_eV": -2.7}, "In 5p": {"electrons_per_atom": 1.3, "centre_eV": -3.98, "lower_mark_eV": -9.9, "upper_mark_eV": -1.3}, "As 4s": {"electrons_per_atom": 1.6, "centre_eV": -9.91, "lower_mark_eV": -11.4, "upper_mark_eV": -6.6}, "As 4p": {"electrons_per_atom": 4.2, "centre_eV": -1.61, "lower_mark_eV": -3.9, "upper_mark_eV": -0.7}, "O 2p": {"electrons_per_atom": 5.0, "centre_eV": -3.62, "lower_mark_eV": -5.6, "upper_mark_eV": -2.1}}, "shares_within_0.3_eV_of_the_valence_band_top_percent": {"As 4p": 87, "Ba 5d": 3, "In 5p": 2, "O 2p": 1, "the rest": 5}, "shares_within_0.3_eV_of_the_conduction_band_bottom_percent": {"As 4p": 26, "In 5s": 16, "As 4s": 13, "Ba 5d": 9, "In 5p": 4, "O 2p": 1, "the rest": 30}, "shares_of_the_highest_filled_state_percent": {"As 4p": 95, "the rest": 5}, "shares_of_the_lowest_empty_state_percent": {"As 4p": 27, "As 4s": 14, "In 5s": 14, "Ba 5d": 7, "In 5p": 3, "the rest": 36}}, "ground_state": {"method": "r²SCAN+rVV10", "program": "our DFT code", "energy_above_hull_meV_per_atom": 83, "magnetic_order": "none"}, "notes_on_the_results": {"notes": ["The highest energy at which Ba 5p holds most of the states is −12.48 eV, and the next band begins 1.95 eV above that."]}, "run_times": {"this_property": ["Our DFT code, r²SCAN+rVV10 single point with density of states, 2 runs (8 atoms, 140 k-points, 936-point k-mesh for the density of states): 33 s each on 16 vCPUs (AMD EPYC).", "Of these, the runs added for the analysis of the shells (methods run: r²SCAN+rVV10) used 8.8 vCPU-minutes.", "Of these, the runs added for the analysis of the band edges (methods run: r²SCAN+rVV10) used 8.8 vCPU-minutes.", "A calculation may also rest on runs that weren't added for it."]}}